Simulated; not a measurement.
{"formula": "TlAlCr2O8", "space_group": "C2/m", "property": "relaxed structure and formation energy", "method": {"name": "r²SCAN", "program": "our DFT code", "known_error": "On oxides and halides in our tests, it missed measured formation enthalpies by 0.07 eV per atom and volumes by 1% on average. Its competing phases and elements may have used any of our builds. Put on one zero, their energies agreed within 0.13 meV per atom in nine of ten, but about one magnetic run in fifty ended in another state."}, "notes": ["A learned potential took the relaxation's first steps, and DFT finished it. No distortion of lower symmetry was looked for, except any that an order of spins or orbitals brings, so the crystal may be unstable against one.", "The values with spin–orbit coupling rest on a further run, with no atom moved. All the others leave it out. In our tests on six compounds, our DFT code and VASP differed by 0.01 eV per atom on average in the coupling's effect on the formation energy.", "The hull is built from a list of measured and predicted phases of these elements, in the same method. Most of those were relaxed by a learned potential and then loosely by DFT, which in a few left the potential's cell as it was.", "In our tests the cohesive energies of 22 transition metals missed by 0.4 eV per atom on average, and a compound carries its elements' errors in proportion.", "Without spin–orbit coupling, which lowers free atoms of Tl, Pb, Bi and Po, the cohesive energy is too high.", "A label such as O1 counts that element's sites, in the structure's order.", "In a chromate or an alkali metal's vanadate, the gap in r²SCAN can be too wide, as four were by 15 to 23% in our tests."], "structure": {"cell": {"a": 8.653, "b": 5.361, "c": 7.759, "beta": 94.57}, "sites": [["Tl", "2a", 0, 0, 0], ["Al", "2c", 0, 0, 0.5], ["Cr", "4i", 0.3687, 0, 0.7006], ["O", "4i", 0.214, 0, 0.5659], ["O", "4i", 0.3244, 0, 0.897], ["O", "8j", 0.0273, 0.2453, 0.3304]], "relaxed_in": "r²SCAN", "before_relaxation": {"source": "a calculated one, made by putting other elements into a structure from the Materials Project or the Crystallography Open Database and relaxing it with the learned potential PET-OMat", "space_group": "C2/m", "cell": {"a": 8.862, "b": 5.408, "c": 7.965, "beta": 93.78}, "sites": [["Tl", "2a", 0, 0, 0], ["Al", "2c", 0, 0, 0.5], ["Cr", "4i", 0.3627, 0, 0.6989], ["O", "4i", 0.2084, 0, 0.5707], ["O", "4i", 0.3203, 0, 0.8935], ["O", "8j", 0.0349, 0.2446, 0.3342]]}}, "values": {"formation_energy_eV_per_atom": -2.047, "energy_above_hull_meV_per_atom": 0, "cohesive_energy_eV_per_atom": 5.0, "band_gap_eV": 2.61, "gap_is_direct": false, "least_direct_gap_eV": 2.68, "density_g_per_cm3": 4.29, "volume_Å3_per_atom": 14.95, "magnetic_order": "none", "formation_energy_with_spin_orbit_eV_per_atom": -2.03, "band_gap_with_spin_orbit_eV": 2.6, "least_direct_gap_with_spin_orbit_eV": 2.68, "dimensions_of_bonding": 3, "is_polar": false, "nearest_neighbours_Å": {"Cr–O": 1.6, "Al–O": 1.88, "Tl–O": 2.87}, "neighbours": {"Tl": "10 O (4 at 2.87, 2 at 2.98 and 4 at 3.15 Å)", "Al": "6 O (2 at 1.88 and 4 at 1.89 Å) [AlO₆ octahedron]", "Cr": "4 O (1 at 1.60, 1 at 1.63 and 2 at 1.66 Å) [CrO₄ tetrahedron]", "O1": "1 Cr at 1.63 Å and 1 Al at 1.88 Å (Cr–O–Al 156°)", "O2": "1 Cr at 1.60 Å and 3 Tl (1 at 2.98 and 2 at 3.15 Å)", "O3": "1 Cr at 1.66 Å, 1 Al at 1.89 Å (Cr–O–Al 140°) and 1 Tl at 2.87 Å"}, "shortest_distances_of_other_pairs_Å": {"Al–Cr": 3.34, "Tl–Cr": 3.67, "Tl–Al": 3.88, "Cr–Cr": 4.0}, "lowest_mixture_of_other_formulas": [{"formula": "TlCr3O8", "space_group": "C2/m", "share_of_atoms": 0.5, "formation_energy_eV_per_atom": -1.878, "structure_is_from": "the Materials Project"}, {"formula": "TlCrO4", "space_group": "Pnma", "share_of_atoms": 0.25, "formation_energy_eV_per_atom": -1.513, "structure_is_from": "the Materials Project"}, {"formula": "Al2O3", "space_group": "R-3c", "share_of_atoms": 0.208, "formation_energy_eV_per_atom": -3.308, "structure_is_from": "the Materials Project"}, {"formula": "O2", "space_group": "C2/m", "share_of_atoms": 0.042, "formation_energy_eV_per_atom": -0.028, "structure_is_from": "the Materials Project"}], "energy_above_that_mixture_meV_per_atom": -39}, "notes_on_the_results": {"notes": ["Through its 10 O, Tl shares edges with 6 Tl, 2 Al and 4 Cr, and corners with 2 Cr. Through its 6 O, Al shares edges with 2 Tl, and corners with 6 Cr. Through its 4 O, Cr shares edges with 2 Tl, and corners with 1 Tl and 3 Al.", "The formation energy is relative to hcp Tl, fcc Al, antiferromagnetic bcc Cr and O₂ molecules.", "Another structure of this formula, one from Alexandria in space group P-3m1, lies 6 meV per atom above the crystal.", "No moments survive from a start with parallel spins.", "The band gap is indirect, from the zone-boundary point k = (0, 0, 0.5) to the zone-boundary point k = (1, 0, 0). The least direct gap lies at the zone-boundary point k = (0, 0, 0.5). Here k is in the reciprocal axes of the conventional cell."]}, "run_times": {"relaxation_and_ground_state": ["Our DFT code, r²SCAN single point, 2 runs (12 atoms): 5 s (36 k-points) and 9 s (48 k-points, spin-polarised) on 4 vCPUs (AMD EPYC).", "Our DFT code, r²SCAN relaxation (12 atoms, 48 k-points, 9 steps): 19 s on 4 vCPUs (AMD EPYC).", "Our DFT code, r²SCAN relaxation (12 atoms, 240 k-points, 2 steps): 7 s on 16 vCPUs (AMD EPYC).", "Our DFT code, r²SCAN single point with band energies (12 atoms, 48 k-points, bands at 116 k-points): 8 s on 16 vCPUs (AMD EPYC).", "Our DFT code, r²SCAN single point with band energies, 2 runs (12 atoms, 48 k-points): 7 s (bands at 25 k-points) and 11 s (bands at 43 k-points) on 4 vCPUs (AMD EPYC).", "Our DFT code, r²SCAN+SOC single point with band energies (12 atoms, 36 k-points, bands at 10 k-points): 8 s on 16 vCPUs (AMD EPYC).", "Together these used 9.5 vCPU-minutes."]}}